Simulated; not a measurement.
{"formula": "Nd4Ni3O10", "space_group": "P2_1/c", "property": "plasma frequency and Fermi velocity", "method": {"name": "r²SCAN+U (U = 2.4 eV on Ni)", "program": "Our DFT code and BoltzTraP2 26.3.1", "known_error": "In our tests on 28 metals, its plasma frequencies missed the measured ones by 13% in the median and were mostly too high, most of all in the magnets Fe and FeSn, at 1.7 and 2.6 times the measured."}, "notes": ["BoltzTraP2 interpolated the bands from 8204 irreducible k-points. The sums over the Fermi surface are at 300 K, without spin–orbit coupling. The plasma frequency is Drude's, unscreened. All electrons are taken to have one mean free path λ, which isn't calculated. Correlations that make electrons heavier are left out.", "These figures depend on the U, and this method can leave a real Mott insulator metallic.", "These are the figures of the magnetic order that is given, and can change much with that order.", "The remaining notes are on the crystal's structure and ground state.", "A measured crystal that otherwise matches it is reported with a distortion to a lower symmetry, which the calculated one lacks.", "Nd is calculated as trivalent, with its 4f electrons held in the core, so their moment and levels are left out. Its PAW file is pslibrary's, regenerated with an added f projector that was set by agreement with VASP.", "r²SCAN+U can choose the wrong magnetic order, or give one to a crystal that really has none."], "caution": "Some of these results are doubtful; see the notes after them.", "structure": {"cell": {"a": 14.046, "b": 5.478, "c": 5.377, "beta": 101.57}, "sites": [["Nd", "4e", 0.1371, 0.5052, 0.0335], ["Nd", "4e", 0.3987, 0.5145, 0.2022], ["Ni", "2a", 0, 0, 0], ["Ni", "4e", 0.2792, 0.0035, 0.1321], ["O", "4e", 0.023, 0.7135, 0.224], ["O", "4e", 0.1358, 0.0752, 0.0772], ["O", "4e", 0.2631, 0.7404, 0.3642], ["O", "4e", 0.2997, 0.2417, 0.4012], ["O", "4e", 0.4343, 0.555, 0.7092]], "relaxed_in": "r²SCAN+U (U = 2.4 eV on Ni)", "starting_structure": "a measured one from the Crystallography Open Database"}, "values": {"plasma_frequency_eV": 2.0, "rms_fermi_velocity_1e5_m_per_s": 3.95, "resistivity_times_mean_free_path_1e-16_ohm_m2": 55.6, "lowest_plasma_frequency_eV": 0.14, "highest_plasma_frequency_eV": 2.58, "resistivity_times_mean_free_path_along_best_axis_1e-16_ohm_m2": 35.2, "resistivity_times_mean_free_path_along_worst_axis_1e-16_ohm_m2": null, "spin_polarisation_of_current_percent": 100}, "ground_state": {"method": "r²SCAN+U", "program": "our DFT code", "energy_above_hull_meV_per_atom": 3, "magnetic_order_without_4f_moments": "ferromagnetic", "kind_of_order_is_decided_in_this_method": false}, "notes_on_the_results": {"notes": ["The plasma frequency is 2.58 eV along c, 2.31 along b and 0.14 normal to the bc plane, with a root mean square of 2.00.", "The resistivity times λ is 35.2 × 10⁻¹⁶ Ω m² along c, 39.5 along b and 4900 normal to the bc plane, with a harmonic mean of 55.6. A product of over 999 isn't given as a value, since it is only rough, and the k-mesh's noise can make it far too low.", "The mean plasma frequency is 2.00 eV for the majority spin and 0.00 eV for the minority spin, which add in squares. In these sums the two spins have 0.12 and 0.00 states per eV and atom. With one relaxation time, the current's spin polarisation is 100%, in favour of the majority spin.", "A plasma frequency under 0.2 eV may be mostly the k-mesh's noise.", "The remaining notes are on the crystal's structure and ground state.", "The crystal's relaxation began in space group P2_1/c with 68 atoms in the primitive cell, and ended within 0.03 Å of a smaller cell in that group.", "The magnetic order is undecided, since the lowest states are too close to rank with confidence.", "The crystal comes out as a metal with its U, which suits insulators: a U favours moments, and an order of charges or orbitals that would open a gap can be missed."]}, "run_times": {"this_property": ["Our DFT code, r²SCAN+U single point with band energies, 58 runs (34 atoms, 240 k-points, spin-polarised): from 80 s (bands at 64 k-points) to 4.7 min (bands at 160 k-points) on 16 vCPUs, summing to 2.0 h.", "BoltzTraP2, band interpolation and Boltzmann transport, 5 runs (34 atoms): from 3 s (7 bands, 64 irreducible k-points) to 54 s (8 bands, 2,981 irreducible k-points) on 4 vCPUs (AMD EPYC), summing to 72 s.", "BoltzTraP2, band interpolation and Boltzmann transport (34 atoms, 8 bands, 8,204 irreducible k-points): 3.2 min on 32 vCPUs (AMD EPYC).", "Together these used 33 vCPU-hours."]}}